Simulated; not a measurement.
{"formula": "Ta4CP2", "space_group": "P-62m", "property": "electric field gradients and quadrupole couplings", "method": {"name": "r²SCAN", "program": "dft", "known_error": "In our tests on 74 crystals, 83 quadrupole couplings of various elements lay typically 10% from the measured ones, and within 25% four times in five, though small ones can be far off."}, "notes": ["The gradients are for atoms at rest. Vzz is the tensor's principal value of largest size. A coupling is the size of eQVzz/h, for the isotope's tabulated quadrupole moment Q (Stone, IAEA, INDC(NDS)-0833, 2021). A site's number counts its element's sites in the structure's order.", "Spin–orbit coupling is left out, which can move the gradients at and beside Ta. In our tests it moved some heavy elements' by next to nothing, and Bi's in Bi₂Se₃ by over half."], "caution": "Some of these results are doubtful; see the notes after them.", "values": {"sites": {"Ta1": {"Vzz_1e21_V_per_m2": 6.83, "asymmetry": 0.66, "Vzz_axis": "at right angles to c", "isotope": "181Ta", "quadrupole_coupling_size_MHz": 523, "highest_NQR_line_MHz": 107}, "Ta2": {"Vzz_1e21_V_per_m2": 29.1, "asymmetry": 0.18, "Vzz_axis": "at right angles to c", "isotope": "181Ta", "quadrupole_coupling_size_MHz": 2234, "highest_NQR_line_MHz": 477}, "Ta3": {"Vzz_1e21_V_per_m2": -22.1, "asymmetry": 0.32, "Vzz_axis": "at right angles to c (towards a neighbouring C)", "isotope": "181Ta", "quadrupole_coupling_size_MHz": 1695, "highest_NQR_line_MHz": 359}, "C": {"Vzz_1e21_V_per_m2": 0.23, "asymmetry": 0.97}, "P1": {"Vzz_1e21_V_per_m2": 1.72, "asymmetry": 0.0}, "P2": {"Vzz_1e21_V_per_m2": -4.71, "asymmetry": 0.0}, "P3": {"Vzz_1e21_V_per_m2": -0.78, "asymmetry": 0.51}}}, "structure": {"cell": {"a": 10.21, "c": 3.328}, "sites": [["Ta", "3f", 0.1848, 0, 0], ["Ta", "3f", 0.4683, 0, 0], ["Ta", "6k", 0.2085, 0.755, 0.5], ["C", "3g", 0.3286, 0, 0.5], ["P", "1b", 0, 0, 0.5], ["P", "2c", "1/3", "2/3", 0], ["P", "3f", 0.7191, 0, 0]], "relaxed_in": "r²SCAN", "starting_structure": "a guess, made by putting other elements into another crystal's structure, and relaxing or resizing it with learned potentials"}, "ground_state": {"method": "r²SCAN", "program": "dft", "energy_above_hull_meV_per_atom": 72, "magnetic_order": "none"}, "notes_on_the_results": {"notes": ["By Löwdin's projections, Ta1's d orbitals hold 4.13 electrons, and dxy + dx²−y² − (dxz + dyz)/2 − dz² is −0.12, with z along the axis of Vzz; Ta2's d orbitals hold 4.08 electrons, and dxy + dx²−y² − (dxz + dyz)/2 − dz² is +0.02, with z along the axis of Vzz; Ta3's d orbitals hold 4.22 electrons, and dxy + dx²−y² − (dxz + dyz)/2 − dz² is −0.06, with z along the axis of Vzz. These counts move charge from anions to cations, so they compare only between sites with like neighbours, and to about 0.03 electron. A positive imbalance makes Vzz more positive, but uneven p orbitals, which aren't counted, often outweigh it.", "At C, P1, P2 and P3, a coarser mesh of k-points may change the gradient by up to a quarter, or by 0.04 × 10²¹ V/m² where it is small.", "Where the asymmetry is near 1, Vzz's sign and axis say little."]}, "run_times": {"this_property": ["r²SCAN single point with electric field gradients, 2 runs (21 atoms): 21 s (375 k-points) and 45 s (931 k-points) on 16 vCPUs (Intel Xeon).", "r²SCAN single point (21 atoms, 375 k-points): 35 s on 16 vCPUs (Intel Xeon).", "Together these used 27 vCPU-minutes."]}}